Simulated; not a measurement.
{"formula": "MgHgS2", "space_group": "Pna2_1", "property": "effective masses", "method": {"name": "r²SCAN without spin–orbit coupling or phonons, as the bare bands' conductivity masses, averaged over each edge's carriers at 300 K", "program": "The DFT code and BoltzTraP2 26.3.1", "known_error": "In our tests against HSE06 with spin–orbit coupling, r²SCAN's mean masses were 8% off for the electrons of 12 semiconductors and 13% off for the holes of nine, which were mostly too light."}, "notes": ["A carrier's mass is the harmonic mean over directions.", "The distance to the next band is the least at one k-point, among the states within 0.1 eV of the edge.", "The remaining notes are on the crystal's structure and ground state.", "The gap in r²SCAN is typically 20 to 30% too narrow, by our tests."], "values": {"electron_mass_mₑ": 0.23, "electron_masses_by_direction_mₑ": {"along c": 0.22, "along b": 0.23, "along a": 0.26}, "electron_density_of_states_mass_mₑ": 0.23, "effective_density_of_conduction_states_at_300_K_per_cm3": 2.7e+18, "conduction_bottom_at": "Γ", "distance_to_the_next_conduction_band_eV": 1.05, "hole_mass_mₑ": 1.7, "hole_masses_by_direction_mₑ": {"along b": 1.5, "along a": 1.6, "along c": 2.0}, "hole_density_of_states_mass_mₑ": 2.3, "effective_density_of_valence_states_at_300_K_per_cm3": 8.9e+19, "valence_top_at": "Γ", "distance_to_the_next_valence_band_eV": 0.0}, "structure": {"cell": {"a": 7.107, "b": 8.167, "c": 6.687}, "sites": [["Mg", "4a", 0.0837, 0.1247, 0], ["Hg", "4a", 0.0874, 0.624, 0.0017], ["S", "4a", 0.0745, 0.1175, 0.3661], ["S", "4a", 0.0894, 0.6334, 0.3859]], "relaxed_in": "r²SCAN", "starting_structure": "a calculated one from the Alexandria database"}, "ground_state": {"method": "r²SCAN", "program": "dft", "energy_above_hull_meV_per_atom": 35, "magnetic_order": "none"}, "run_times": {"this_property": ["r²SCAN single point with band energies, 6 runs (16 atoms, 36 k-points): from 14 s (bands at 36 k-points) to 52 s (bands at 320 k-points) on 16 vCPUs (AMD EPYC), summing to 3.1 min.", "BoltzTraP2, band interpolation and Boltzmann transport (16 atoms, 5 bands, 376 irreducible k-points): 12 s on 4 vCPUs (Intel Xeon).", "Together these used 50 vCPU-minutes."]}}